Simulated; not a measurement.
{"formula": "Fe3Rh", "space_group": "P4/mmm", "property": "Bader charges", "method": {"name": "r²SCAN, with Bader's analysis of the density", "program": "our DFT code", "known_error": "In our tests on over 100 crystals, our DFT code's and VASP's mean charges of an element differed by 0.01 e in the median, and by about 0.3 e at most, in perchlorates, where our DFT code's match a calculation with all the electrons."}, "notes": ["Sites are numbered by element in the order of the structure's list, and are given only where an element's atoms differ by 0.05 e or more.", "A Bader charge is not an oxidation state: in a salt it's usually smaller, and in an alloy it also counts how the atoms share the space.", "Our own script averages the atoms' charges, and gives any maximum of the density on a bond between two like atoms of a non-metal or metalloid to those atoms.", "Electrons between the atoms, as in an electride, count as an atom's unless the density has a maximum there.", "The remaining notes are on the crystal's structure and ground state.", "r²SCAN can give a metal moments that are too large, or that the real one lacks, and can choose the wrong order."], "caution": "The crystal's structure or ground state is in some doubt; see the notes after the results.", "values": {"mean_charges_e": {"Fe": 0.23, "Rh": -0.7}, "charges_of_unlike_sites_e": {"Fe1": 0.02, "Fe2": 0.34}, "mean_basin_volumes_Å3": {"Fe": 11.4, "Rh": 16.2}}, "structure": {"cell": {"a": 2.921, "c": 5.891}, "sites": [["Fe", "1a", 0, 0, 0], ["Fe", "2h", 0.5, 0.5, 0.2404], ["Rh", "1b", 0, 0, 0.5]], "relaxed_in": "r²SCAN", "starting_structure": "a calculated one from the Alexandria database"}, "ground_state": {"method": "r²SCAN", "program": "our DFT code", "energy_above_hull_meV_per_atom": 0, "magnetic_order": "ferromagnetic"}, "notes_on_the_results": {"notes": ["The remaining notes are on the crystal's structure and ground state.", "The ground state leaves out spin–orbit coupling, which is strong on Rh, and can change or remove the moments, and with them the order and any gap."]}, "run_times": {"this_property": ["Our DFT code, r²SCAN single point with Bader charges (4 atoms, 4,096 k-points, spin-polarised): 57 s on 4 vCPUs (AMD EPYC)."]}}